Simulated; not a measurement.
{"formula": "Pd8Au2Se", "space_group": "Imm2", "property": "band gap", "method": {"name": "HSE06, without phonons or spin–orbit coupling, but for the values that name the coupling", "program": "dft", "known_error": "In our tests HSE06 closed several narrow gaps, of up to 0.3 eV, and an optical one of 0.75 eV. A zero can also be false where the real crystal has a lower symmetry."}, "notes": ["The calculation keeps the crystal's symmetry, so it could miss a gap that needs orbitals or charges to order, or atoms to pair."], "values": {"band_gap_eV": 0.0, "band_gap_with_spin_orbit_eV": 0.0}, "structure": {"cell": {"a": 5.68, "b": 13.319, "c": 4.702}, "sites": [["Pd", "4c", 0.2584, 0, 0], ["Pd", "4d", 0, 0.1853, 0.0295], ["Pd", "8e", 0.2435, 0.3648, 0.0339], ["Au", "4d", 0, 0.3159, 0.5322], ["Se", "2a", 0, 0, 0.41]], "relaxed_in": "r²SCAN", "starting_structure": "a calculated one from the Alexandria database"}, "ground_state": {"method": "r²SCAN", "program": "dft", "energy_above_hull_meV_per_atom": 42, "band_gap_eV": 0.0, "band_gap_with_spin_orbit_eV": 0.0, "magnetic_order": "none"}, "notes_on_the_results": {"notes": ["When HSE06 is made self-consistent with spin–orbit coupling, there is still no gap."]}, "run_times": {"this_property": ["HSE06 single point with band energies (11 atoms, 100 k-points, bands at 8 k-points): 37 s on 16 vCPUs (AMD EPYC).", "HSE06 single point (11 atoms, 100 k-points): 22 s on 16 vCPUs (AMD EPYC).", "r²SCAN+SOC single point with band energies (11 atoms, 147 k-points, with a search for the band edges over many further k-points): 79 s on 16 vCPUs (Intel Xeon).", "HSE06+SOC single point with band energies (11 atoms, 100 k-points, bands at 2 k-points): 6.1 min on 32 vCPUs (Intel Xeon).", "Together these used 3.9 vCPU-hours."]}}